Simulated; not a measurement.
{"step": "Si–Si + H₂O → Si–OH + H–Si", "site": "a vacancy of O", "place": "5.2 Å into the amorphous SiO₂ from interface 1, the Si face, (0001), of 4H-SiC under SiO₂", "stack": "SiO₂ on the polar faces of 4H-SiC", "series": ["the reactions of one O vacancy (at O221, a vacancy of O) in a stack of SiO₂ on the polar faces of 4H-SiC, by the reagent", "the step Si–Si + H₂O → Si–OH + H–Si, at the O vacancy of amorphous SiO₂ in a stack of SiO₂ on the polar faces of 4H-SiC, by its depth at interface 1, the Si face, (0001), of 4H-SiC under SiO₂"], "model": "The clean cell has 282 atoms and is 11.1 × 11.1 Å in the plane. It repeats 15 Å of 4H-SiC and 11 Å of amorphous SiO₂, with no vacuum. In the plane the 4H-SiC has r²SCAN's lattice constant (a = 3.078 Å). The film is one small, fully bonded network of about 2.2 g/cm³, which stands in for the glass. Interface 1 has 11 Si–O bonds to the film, with one C adatom on three Si. Interface 2 has eight C–Si and three C–O bonds to the film. The cell is one of 48 networks that were annealed by switching bonds under a model of springs, with eight H atoms on chosen sorts of site. The learned potential PET-MAD relaxed the lowest, and r²SCAN chose among eight for a low energy, a clean gap, a small field in the channel and a usual density. The cell was aged until 47 anneals and pushes with PET-MAD proposed nothing that r²SCAN put 0.01 eV lower. r²SCAN then relaxed its atoms and its period. A real interface has many local structures, and this is only one.", "method": "Plane-wave PAW DFT in our DFT code, with waves that fade out about a cutoff of 510 eV and end at 561, the one k-point (¼, ¼, ¼) and 0.01 eV of Gaussian smearing. A model of springs sketched routes for this step, with its possible partners and the sides from which they meet. A learned potential followed those, and proposed 4 routes. The meta-GGA r²SCAN took a single point at each one's top, and relaxed the ends of each, with all atoms free in a fixed lattice. It ran a climbing-image nudged elastic band of five inner images on 2 of them, and the one with about the lowest top is given, with a preference for the named bonds and for low ends. The screened hybrid HSE06 then relaxed that route's ends and band again. The values in the double range-separated hybrid HISS are single points on HSE06's structures. The values in r²SCAN+rVV10 and the GGA RPBE are single points on r²SCAN's structures. The periodic images of each stage's fitted dipole are removed by this study's own model of layered dielectrics. Every functional's start, top and end were solved with a search for lower electronic states. This is one step at one site of one model, and another mechanism can be lower. The energies have no vibrations, tunnelling or temperature.", "known_errors": "Against 10 measured activation energies of H₂'s reaction with dangling bonds and of the H's loss, with zero-point terms, HSE06 was 0.35 eV off on average (16% of their size). That missed our marks, but beat predicting no change between like cases. The others' mean misses were: HISS 0.36 eV (17%), r²SCAN 0.39 eV (18%). At the Si and Ge of a channel, its barriers counted from H₂ in the gas were on average 0.33 eV too low (21%), and its energies to free an H atom 0.48 eV too high (18%). Some of the measured barriers count from H₂ dissolved in the oxide, which could move that first error by 0.1 eV (6%) either way. Those are all in Si, SiGe, SiC or SiO₂, and no other material's, passivant's or step's energy was checked. In 162 cases drawn at random, a wider search from another seed found a top over 0.1 eV lower in r²SCAN for 11, by up to 1.05 eV (65% of its barrier). In 124 cases, VASP's r²SCAN barrier on the same structures differed by 0.01 eV on average (0.9%). A site alone was relaxed once from the clean stack's structure, with no search for lower forms. ", "conventions": "The reaction energy is the end's less the start's. Each is this route's own local minimum, with the reactants or the products side by side, and their lowest form can lie well under it. Atoms keep their numbers in the clean stack, but for added ones and the site's own H, which follow those, and z runs across the layers. Each near atom is given in one periodic image, so a bond may cross the cell's edge. An IAO charge is an atom's charge in our DFT code's intrinsic atomic orbitals.", "bonds_in_HSE06": {"broken": ["Si202–Si217", "O283–H285"], "formed": ["Si202–H285", "Si217–O283"]}, "barrier_eV": {"HSE06": 1.23, "HISS": 1.26, "r²SCAN": 1.25, "r²SCAN+rVV10": 1.24, "RPBE": 1.45}, "reverse_barrier_eV": {"HSE06": 3.18, "HISS": 3.53, "r²SCAN": 3.22, "r²SCAN+rVV10": 3.18, "RPBE": 2.79}, "reaction_energy_eV": {"HSE06": -1.95, "HISS": -2.28, "r²SCAN": -1.97, "r²SCAN+rVV10": -1.94, "RPBE": -1.34}, "eV over the neutral site alone and H₂O in the gas": {"start": {"HSE06": 0.09, "HISS": 0.02, "r²SCAN": -0.13, "r²SCAN+rVV10": -0.34, "RPBE": 0.51}, "top": {"HSE06": 1.32, "HISS": 1.28, "r²SCAN": 1.12, "r²SCAN+rVV10": 0.9, "RPBE": 1.96}, "end": {"HSE06": -1.86, "HISS": -2.26, "r²SCAN": -2.1, "r²SCAN+rVV10": -2.29, "RPBE": -0.83}}, "agreement_of_the_functionals": {"spread_of_the_barrier": "0.22 eV, or 18% of HSE06's barrier", "all_give_the_reaction_energy_one_sign": true}, "paths": {"HSE06": {"distance_along_it_angstrom": [0.0, 1.22, 2.18, 3.31, 4.68, 6.18, 7.49], "uncorrected_energy_eV": [0.0, 0.06, 0.23, 0.44, 1.23, -1.58, -1.95], "lengths_angstrom": {"Si202–Si217": [2.58, 2.58, 2.58, 2.64, 3.3, 3.64, 3.66], "Si202–H285": [3.18, 3.35, 2.91, 2.42, 1.95, 1.44, 1.46], "Si217–O283": [2.93, 2.9, 2.49, 1.91, 1.75, 1.63, 1.62], "O283–H285": [0.96, 0.96, 0.96, 0.97, 1.02, 2.08, 2.33]}}, "r²SCAN": {"distance_along_it_angstrom": [0.0, 1.0, 2.29, 3.09, 4.23, 5.52, 7.03], "uncorrected_energy_eV": [0.0, 0.05, 0.37, 0.52, 1.26, -1.31, -1.97], "lengths_angstrom": {"Si202–Si217": [2.58, 2.58, 2.58, 2.68, 3.25, 3.61, 3.63], "Si202–H285": [3.21, 3.23, 2.67, 2.39, 1.94, 1.43, 1.46], "Si217–O283": [2.95, 2.83, 2.19, 1.9, 1.77, 1.64, 1.63], "O283–H285": [0.97, 0.96, 0.96, 0.98, 1.04, 1.94, 2.33]}}}, "hydrogen's_vibrations_in_r²SCAN": {"moving_atoms_with_all_others_held": ["H285"], "harmonic_modes_per_cm": {"start": [407, 1200, 3597], "top": [121, 751, 2464], "end": [744, 1036, 2296]}, "note": "The top's unstable mode needs atoms that are held here, so it isn't among these, and the top's zero-point term keeps a mode too many.", "zero_point_energy_to_add_eV": {"barrier": {"H": -0.116, "D": -0.082}, "reverse_barrier": {"H": -0.046, "D": -0.032}, "reaction_energy": {"H": -0.07, "D": -0.05}}}, "rates": {"about": "Estimates as (kT/h) exp(−barrier/kT), with any zero-point term above, and with no entropy or tunnelling. They are for atoms that already lie as at that end, so the supply of a reactant isn't in them. A barrier under 0.15 eV has none, nor has a path with no top between its ends, or an end that is held or that lies over a dip. The isotope ratio is from the harmonic partition functions of the modes above. An error of 0.1 eV is a factor of 18 at 125 °C, and of 6 at 400 °C.", "forward at 125 °C": {"log10_per_second": {"HSE06": -1.2, "HISS": -1.6, "r²SCAN": -1.4, "r²SCAN+rVV10": -1.3, "RPBE": -4.0}, "spread_in_decades": 2.8, "rate_over_that_with_D_for_every_moving_H": 2.3}, "forward at 400 °C": {"log10_per_second": {"HSE06": 4.8, "HISS": 4.6, "r²SCAN": 4.7, "r²SCAN+rVV10": 4.7, "RPBE": 3.2}, "spread_in_decades": 1.6, "rate_over_that_with_D_for_every_moving_H": 1.5}, "reverse at 125 °C": {"log10_per_second": {"HSE06": -26.8, "HISS": -31.2, "r²SCAN": -27.3, "r²SCAN+rVV10": -26.8, "RPBE": -21.8}, "spread_in_decades": 9.4, "rate_over_that_with_D_for_every_moving_H": 1.2}, "reverse at 400 °C": {"log10_per_second": {"HSE06": -10.3, "HISS": -12.9, "r²SCAN": -10.6, "r²SCAN+rVV10": -10.3, "RPBE": -7.4}, "spread_in_decades": 5.5, "rate_over_that_with_D_for_every_moving_H": 1.0}}, "electrons_in_HSE06": {"gap of 4H-SiC, eV": 3.13, "start": {"iao_charges": {"O283": -0.78, "H284": 0.39, "H285": 0.38, "Si217": 1.39, "Si202": 1.43}, "localised orbitals over the valence edge of 4H-SiC": [{"eV": -1.36, "spin": "both", "filling": 1.0, "largest_shares": {"Si217": 0.17, "Si202": 0.17, "O283": 0.16, "O267": 0.05}}]}, "top": {"iao_charges": {"O283": -0.66, "H284": 0.44, "H285": 0.33, "Si217": 1.75, "Si202": 1.05}, "localised orbitals over the valence edge of 4H-SiC": [{"eV": 0.83, "spin": "both", "filling": 1.0, "largest_shares": {"Si202": 0.39, "H285": 0.17, "O268": 0.09, "O243": 0.06}}]}, "end": {"iao_charges": {"O283": -0.85, "H284": 0.42, "H285": -0.19, "Si217": 1.83, "Si202": 1.6}}}, "ends_in_HSE06": {"start": [{"atom": "O283", "bonds_angstrom": {"H284": 0.958, "H285": 0.963}, "bond_angles_degrees": [105.7]}, {"atom": "H284", "bonds_angstrom": {"O283": 0.958}}, {"atom": "H285", "bonds_angstrom": {"O283": 0.963}}, {"atom": "Si217", "bonds_angstrom": {"O236": 1.658, "O239": 1.664, "O267": 1.678, "Si202": 2.583}, "bond_angles_degrees": [96.2, 96.5, 104.4, 115.0, 117.0, 128.6]}, {"atom": "Si202", "bonds_angstrom": {"O268": 1.624, "O243": 1.65, "O265": 1.656, "Si217": 2.583}, "bond_angles_degrees": [101.6, 103.1, 103.8, 107.3, 118.3, 121.2]}], "end": [{"atom": "O283", "bonds_angstrom": {"H284": 0.959, "Si217": 1.623}, "bond_angles_degrees": [114.5]}, {"atom": "H284", "bonds_angstrom": {"O283": 0.959}}, {"atom": "H285", "bonds_angstrom": {"Si202": 1.458}}, {"atom": "Si217", "bonds_angstrom": {"O236": 1.595, "O283": 1.623, "O239": 1.636, "O267": 1.643}, "bond_angles_degrees": [104.2, 105.3, 109.7, 109.7, 113.0, 114.4]}, {"atom": "Si202", "bonds_angstrom": {"H285": 1.458, "O268": 1.61, "O243": 1.629, "O265": 1.633}, "bond_angles_degrees": [101.8, 103.9, 106.2, 110.3, 114.6, 120.5]}]}, "near_atoms_in_HSE06_angstrom": {"start": {"H285": [0.78, -1.97, 0.66], "O283": [0.49, -1.49, -0.12], "H284": [1.07, -1.75, -0.83], "Si202": [-0.62, 0.83, 1.23], "O268": [-1.8, -0.2, 0.78], "Si217": [1.4, 1.29, -0.31], "Si207": [-2.6, -0.9, -0.42], "O229": [-2.28, 0.0, -1.71], "O243": [0.04, 0.08, 2.54], "O239": [2.47, 1.67, 0.9], "O267": [1.14, 2.46, -1.49], "O247": [-2.18, -2.45, -0.61], "O236": [2.23, 0.23, -1.28], "O231": [1.2, -2.29, 2.4], "O265": [-1.5, 2.12, 1.79], "Si208": [0.36, -1.27, 3.35], "O264": [2.52, -2.15, -2.23], "O225": [0.74, 1.24, -3.84], "O190": [-1.44, 3.74, -1.46], "Si220": [3.19, -0.65, -2.23], "Si219": [1.14, 2.64, -3.1], "O270": [-1.27, -4.06, 1.32], "O281": [1.59, -4.3, -1.04], "Si197": [4.05, 1.81, 1.32], "H183": [1.37, -1.8, -4.03], "Si192": [-2.66, 3.26, 1.86], "O254": [4.83, 0.62, 0.59], "Si212": [1.77, -3.76, 2.83], "Si211": [2.49, -3.78, -2.28], "O259": [2.52, -4.33, 1.5], "O269": [0.13, 5.2, 0.79], "O223": [-1.91, 4.61, 2.37], "O282": [-2.25, 1.46, 4.98]}, "top, those over 0.1 Å from the start": {"H285": [0.0, 0.0, 0.0], "O283": [0.69, -0.16, -0.74], "H284": [1.03, -1.05, -0.96], "Si202": [-0.82, 0.93, 1.51], "O268": [-1.81, -0.32, 0.93], "Si217": [1.73, 1.24, -0.57], "O243": [-0.19, 0.14, 2.85], "O239": [2.48, 1.57, 0.84], "O247": [-2.07, -2.42, -0.61], "O236": [2.85, 0.52, -1.49], "O231": [1.14, -2.19, 2.41], "O265": [-1.9, 2.04, 2.1], "Si208": [0.27, -1.26, 3.43], "O264": [2.59, -2.04, -2.19], "Si220": [3.5, -0.67, -2.35], "O281": [1.6, -4.2, -1.04], "Si192": [-2.8, 3.36, 1.95], "Si212": [1.74, -3.64, 2.81], "O259": [2.51, -4.22, 1.49]}, "end, those over 0.1 Å from the start": {"H285": [-0.16, 1.91, 1.01], "O283": [0.63, 0.12, -0.26], "H284": [0.82, -0.77, -0.56], "Si202": [-1.04, 0.98, 1.7], "O268": [-1.83, -0.17, 0.89], "Si217": [1.79, 1.2, -0.6], "O243": [-0.21, 0.15, 2.83], "O239": [2.53, 1.67, 0.78], "O267": [1.26, 2.44, -1.54], "O247": [-2.01, -2.38, -0.55], "O236": [2.83, 0.42, -1.53], "O231": [1.12, -2.19, 2.41], "O265": [-2.19, 1.98, 2.29], "Si208": [0.26, -1.26, 3.43], "O264": [2.66, -2.12, -2.25], "Si220": [3.52, -0.74, -2.38], "Si192": [-2.89, 3.41, 2.01], "Si212": [1.74, -3.64, 2.81], "O259": [2.52, -4.21, 1.5]}}, "other_routes_in_r²SCAN": ["Its top lies 0.09 eV under the given one's, and in it Si217–O283 doesn't change as named."], "run_times": ["r²SCAN relaxation in our DFT code (282 atoms): 48 s on 16 vCPUs (AMD EPYC).", "r²SCAN single point with a search for lower states in our DFT code, 5 runs (281 to 284 atoms): 100 to 240 s each on 16 vCPUs (AMD EPYC, Intel Xeon, Intel Xeon 6975P-C).", "sketches of the reaction's routes from a model of springs: 5 s on 2 vCPUs (AMD EPYC).", "searches for saddles and their ends with a learned potential, and not DFT (284 atoms): 89 s on one shared H100.", "r²SCAN single point in our DFT code, 4 runs (284 atoms): 32 to 41 s each on 16 vCPUs (AMD EPYC, Intel Xeon).", "r²SCAN relaxation of a reaction's end in our DFT code, 9 runs (281 to 284 atoms): 115 to 256 s each on 16 vCPUs (AMD EPYC, AMD EPYC 9755, Intel Xeon).", "r²SCAN elastic band in our DFT code, 2 runs (284 atoms): 1,329 to 1,833 s each on 16 vCPUs (AMD EPYC 9755, Intel Xeon).", "HSE06 relaxation in our DFT code (282 atoms): 221 s on 16 vCPUs (AMD EPYC).", "HSE06 single point with a search for lower states in our DFT code (282 atoms): 29 s on one H200.", "HSE06 relaxation of a reaction's end in our DFT code, 2 runs (284 atoms): 201 to 283 s each on 16 vCPUs (AMD EPYC, Intel Xeon 6975P-C).", "HSE06 elastic band in our DFT code (284 atoms): 4,592 s on 32 vCPUs (Intel Xeon).", "HSE06 single point with a search for lower states in our DFT code, 3 runs (284 atoms): 474 to 911 s each on 32 vCPUs (AMD EPYC, Intel Xeon).", "HSE06 relaxation of a reaction's end in our DFT code (281 atoms): 15 s on one H100.", "HSE06 single point with a search for lower states in our DFT code (281 atoms): 30 s on one H100.", "HISS single point with a search for lower states in our DFT code, 3 runs (284 atoms): 760 to 1,655 s each on 32 vCPUs (AMD EPYC, Intel Xeon).", "HISS single point with a search for lower states in our DFT code (282 atoms): 53 s on one H200.", "HISS single point with a search for lower states in our DFT code (281 atoms): 45 s on one H100.", "RPBE single point with a search for lower states in our DFT code, 5 runs (281 to 284 atoms): 90 to 241 s each on 16 vCPUs (AMD EPYC, Intel Xeon).", "r²SCAN+rVV10 single point with a search for lower states in our DFT code, 5 runs (281 to 284 atoms): 80 to 207 s each on 16 vCPUs (AMD EPYC, Intel Xeon).", "r²SCAN displacements of hydrogen in our DFT code, 3 runs (284 atoms): 183 to 342 s each on 16 vCPUs (AMD EPYC 9755, Intel Xeon)."]}